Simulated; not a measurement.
{"formula": "Sr2SnS3F2", "space_group": "Pnma", "property": "relaxed structure and ground state", "method": {"name": "r²SCAN", "program": "ABINIT 10.8.3", "in_general": "The crystal is relaxed with density functional theory in ABINIT, a plane-wave PAW code, using r²SCAN, a meta-GGA functional, with spin. DFT starts from a learned potential's guess (PET-MAD or PET-OMat) where that lies near the starting structure, and from the starting structure too where the guess goes far. A few collinear magnetic orders are tried wherever a moment survives, and the relaxation keeps the starting symmetry unless such an order lowers it. All this is at 0 K, for perfectly ordered crystals, without zero-point energy, spin–orbit coupling, a Hubbard U or long-range dispersion forces. ABINIT's PAW files are the JTH set, which was made with PBE.", "caveats": ["With this program's PAW files, the formation energies of some oxides, nitrides and fluorides lay 0.04 to 0.07 eV per atom from another program's in tests."]}, "values": {"volume_Å3_per_atom": 21.04, "density_g_per_cm3": 4.22, "formation_energy_eV_per_atom": -2.436, "band_gap_eV": 2.5, "least_direct_gap_eV": 2.5, "magnetic_order": "none"}, "structure": {"cell": {"a": 5.965, "b": 18.905, "c": 5.971}, "sites": [["Sr", "8d", 0.2472, 0.0729, -0.0022], ["Sn", "4c", 0.3425, 0.25, 0.5719], ["S", "4c", 0.2511, 0.25, -0.0239], ["S", "8d", 0.2567, 0.6325, -0.0135], ["F", "8d", 0.0007, 0.4997, 0.2522]], "relaxed_in": "r²SCAN", "starting_structure": "a measured one from the Crystallography Open Database", "before_relaxation": {"space_group": "Pnma", "cell": {"a": 5.936, "b": 18.842, "c": 5.949}, "sites": [["Sr", "8d", 0.247, 0.0736, 0.002], ["Sn", "4c", 0.335, 0.25, 0.553], ["S", "4c", 0.245, 0.25, 0.001], ["S", "8d", 0.246, 0.6338, 0.006], ["F", "8d", 0.027, 0.503, 0.232]]}}, "measured": ["Measured at an unlisted temperature: a = 5.936 Å, b = 18.842 Å and c = 5.949 Å (Inorganic Chemistry 45, 917, 2006; COD 4343867). The relaxed volume is 1.2% larger. In the measured cell, the relaxed fractional coordinates put every atom within 0.21 Å of its measured place."], "notes_on_the_results": {"notes": ["Relaxed Sr₂SnS₃F₂: space group Pnma, 32 atoms in the primitive cell, 21.04 Å³ per atom, 4.22 g/cm³", "Neighbours: Sr has 4 F (1 at 2.51, 2 at 2.52 and 1 at 2.53 Å) and 5 S at 3.13 to 3.35 Å [1 more S at 3.88 Å]. Sn has 4 S (2 at 2.36, 1 at 2.45 and 1 at 2.47 Å) [SnS₄, with angles of 99, 103, 109 and 141°]. S1 has 2 Sn at 2.45 and 2.47 Å (96° apart) and 2 Sr at 3.35 Å. S2 has 1 Sn at 2.36 Å and 4 Sr at 3.13 to 3.25 Å. F has 4 Sr (1 at 2.51, 2 at 2.52 and 1 at 2.53 Å). The shortest Sn–Sn distance is 3.66 Å.", "DFT ends in this structure both from the starting structure and from a learned potential's guess.", "Formation energy: −2.436 eV per atom, from fcc Sr (space group Fm-3m, ferromagnetic in r²SCAN, unlike the real metal; the moments lower it by about 8 meV per atom), grey Sn (space group Fd-3m), orthorhombic S₈ (space group Fddd) and F₂ molecules.", "Magnetism: no moments survive from a start with parallel spins.", "Band gap (r²SCAN): 2.50 eV, direct, at Γ."]}, "run_times": {"this_calculation": ["The learned potential PET-MAD, first guess at the structure, which DFT may not use (32 atoms): 13 s on 4 vCPUs (Intel Xeon).", "ABINIT, r²SCAN single point, 3 runs (32 atoms): from 12 min (9 k-points, spin-polarised, light settings) to 20 min (32 k-points) on 16 vCPUs (AMD EPYC), summing to 43 min.", "The learned potential PET-OMat, finite-difference Hessian to precondition DFT's relaxation, 2 runs (32 atoms): 12 to 13 s each on 4 vCPUs (AMD EPYC).", "ABINIT, r²SCAN relaxation, 2 runs (32 atoms, 9 k-points): 18 min (3 steps) and 67 min (10 steps) on 16 vCPUs (AMD EPYC).", "ABINIT, r²SCAN single point with band energies (32 atoms, 16 k-points, bands at 52 k-points): 26 min on 16 vCPUs (AMD EPYC).", "Together these used 41 vCPU-hours."]}}